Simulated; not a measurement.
{"formula": "Ca2InSbAs", "space_group": "P2_1/m", "property": "optical response and colour of a metal", "method": {"name": "r²SCAN+rVV10", "program": "dft", "known_error": "In our tests on 21 metals, its reflectance near 633 nm missed the measured one by 4 percentage points in the median, but by 19 to 28 in copper, TiN and AuAl₂, and in an earlier test by 38 in VN."}, "notes": ["The spectrum is that of independent particles, without local fields or spin–orbit coupling. The free electrons' damping isn't calculated, but taken as 0.1 eV. The transitions between bands are smeared by 0.1 eV, and their lifetimes, which would smooth peaks and dips, are left out.", "The lowest plasmon is taken as the first energy at which ε₁ rises through zero with an ε₂ under 2, or under 5 if that zero is sharp. The strongest peak of energy loss can lie far higher. Over 8 eV ε₁ often grazes zero, so the plasmon can be many eV wide, and another zero could have counted. Its energy hasn't been tested against measurement."], "structure": {"cell": {"a": 8.37, "b": 4.331, "c": 8.339, "beta": 115.86}, "sites": [["Ca", "2e", 0.0493, 0.25, 0.3328], ["Ca", "2e", 0.5678, 0.25, 0.7033], ["In", "2e", 0.6255, 0.25, 0.0938], ["Sb", "2e", 0.147, 0.25, 0.9904], ["As", "2e", 0.7201, 0.25, 0.4419]], "relaxed_in": "r²SCAN+rVV10", "starting_structure": "a calculated one from the Alexandria database"}, "values": {"unscreened_plasma_energy_of_free_electrons_eV": 4.07, "least_unscreened_plasma_energy_over_polarisations_eV": 0.65, "polarisation_of_plasmon_and_onset": "in the direction in which the crystal conducts best", "lowest_plasmon_eV": 13.04, "interband_onset_eV": null, "reflectance_percent": {"450 nm": 38, "550 nm": 42, "633 nm": 48, "650 nm": 49}, "permittivity_at_633_nm": {"ε1": 2.6, "ε2": 7.2}, "dip_in_reflectance": {"wavelength_nm": 480, "reflectance_percent": 37}, "interband_ε2": {"0.5 eV": 19, "0.75 eV": 17, "1 eV": 17, "1.25 eV": 13, "1.5 eV": 10, "2 eV": 7.0, "3 eV": 11, "5 eV": 8.1}, "colour_CIELAB": {"L*": 71, "a*": 3, "b*": 6, "C*": 7}, "sunlight_absorbed_by_an_opaque_piece_percent": 49, "daylight_through_a_10_nm_film_percent": 41, "width_of_hyperbolic_range_eV": 0.67, "absorption_of_a_small_sphere_in_water_um2_per_um3": {"400 to 700 nm": 21, "700 to 1350 nm": 5.6}, "mean_interband_ε2_from_800_to_2500_nm": 16}, "ground_state": {"method": "r²SCAN+rVV10", "program": "dft", "energy_above_hull_meV_per_atom": 74, "magnetic_order": "none"}, "notes_on_the_results": {"notes": ["A reflectance is a flat surface's at normal incidence, and the colour is that of its mirror reflection in daylight. They and ε are means over polarisations. The film is free-standing, and the sunlight is AM1.5G. The sphere is far smaller than the wavelength, and a value for a range is a mean over photon energy. The dip is the lowest clear local minimum from 390 to 750 nm, and its place is only rough.", "The crystal is so anisotropic that the film is calculated from the whole tensor of ε, and not from its mean. The film's value is the daylight that passes through flat grains which are much wider than the wavelength, averaged over all their orientations, for unpolarised light that falls face on. A single crystal 10 nm thick would pass 38 to 49%, depending on its orientation. A film whose grains are far smaller than its thickness would pass 42%, by Bruggeman's effective medium. We haven't tested either model of the grains against a measured film, and grains of a size between them can give a value outside both.", "The free electrons' plasma energy is 4.07 eV (5.2 along a, 4.7 along b and 0.6 perpendicular to the ab plane). The plasmon is given for light polarised in the direction in which the crystal conducts best. That polarisation's ε₁ first rises through zero at 2.52 eV, but with an ε₂ of 7.0 that is too damped to count as a plasmon. The lowest zero that is sharp, or has little loss, is the plasmon at 13.04 eV.", "Up to 8 eV, the mean ε₂ of the transitions between bands has local peaks of 19 at 0.6 eV and 13 at 3.6 eV. For light polarised in the direction in which the crystal conducts best, the ε₂ of the transitions between bands is already over 1 at 0.3 eV, the lowest energy that is looked at, so no onset is given. A clear window, in which it stays under 1 just above the plasmon, is looked for only where the plasmon lies under 5 eV.", "At 633 nm, by axis, ε is −5.1 + 8.2i along a, −3.2 + 7.8i along b and 16 + 5.5i perpendicular to the ab plane. Depending on the polarisation, the reflectance runs from 38 to 56%, a contrast of 18 points.", "The absorption of a small sphere of it in water has no strong, clear peak between 0.5 and 5 eV, but rises to 63 μm² per μm³ by 5 eV. The sphere's plasmon needs ε₁ near −3.5 and a small ε₂.", "From 0.3 eV, the lowest energy that is looked at, to 0.97 eV the crystal is hyperbolic: ε₁ is negative for one polarisation and positive for another, and in both larger in size than ε₂. The loss matters least at 0.44 eV, where ε is −106 + 40i along a and 12 + 0.78i perpendicular to the ab plane. Its upper end is set by the negative ε₁, and just beyond it ε is −12 + 13i along b. The next widest such range is from 1.15 to 1.52 eV."]}, "run_times": {"this_property": ["r²SCAN+rVV10 single point with independent-particle optics (10 atoms, 210 k-points, 105-point k-mesh for the optics, 159 bands, k·p interpolation between the k-points): 55 s on 16 vCPUs (AMD EPYC)."]}}